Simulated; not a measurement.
{"series": "Guests put into the same voids of amorphous TaN, in which only the guest changes", "guest": "Al", "host": "amorphous TaN", "what": "One extra Al atom, put in turn into each cell's roomiest void and the roomiest that lies 4.5 Å or more from that, and the lowest way that was found out of the place in which it comes to rest. That can be the site of a host atom, which it has pushed away. These are single hops, often uphill or with neighbours moving too, and not a path across the film.", "method": "Plane-wave PAW DFT in our DFT code, in neutral cells at the host's own lattice, with a Gaussian smearing of 0.1 eV and no vibrational terms. r²SCAN relaxed the atoms to about 0.025 eV/Å, and ran climbing-image elastic bands to 0.06, at the one k-point (¼, ¼, ¼) and without the program's default test that a top has only one unstable direction. Its energies are single points with a search for lower electronic states, on a shifted 2×2×2 mesh, with a smooth cutoff centred on 510 eV, and are extrapolated to no smearing. PBEsol and RPBE have the same structures, scaled to the host's volume in that functional, with no relaxation or search of their own, so a very low barrier can come out negative. They start from r²SCAN's state, or for a foreign guest from V to Ni afresh, with a moment on it.", "search": "The learned potential PET-MAD-S 1.6 let the guest fall, up to six times, to any lower state that it found within 2 Å or behind a barrier under 0.3 eV. It then pulled it in up to 16 directions until it rested in a well 2 Å or more away, and relaxed up to six of those paths. r²SCAN ran up to four of the lowest. From r²SCAN's start, another learned potential then made bands to up to 32 points around the guest, and r²SCAN ran up to three of the lowest. Where r²SCAN met a lower start, both searches proposed again from there, for up to six rounds in all. r²SCAN's lowest band from the last start that moves the guest 1.8 Å or more is given, with any that ends in a well preferred.", "definitions": "The solution energy is the cell's with the guest, less the host's and that of an atom of the guest's element. Where the host relaxed to a lower state once the guest was taken out, that state is the reference (host_settled_by_eV). The barrier is the path's top over its start, and the top over the element is the sum of those two. Any settling of the glass along the path counts in its top and end. Where the guest's resting place includes the chief moves of a still lower state, which the same cell reached once a guest was taken out in another run, that one is the reference (host_settled_in_another_run_by_eV). An element's reference is its crystal, relaxed in each functional: face-centred cubic Al. A rate is (kT/h) exp(−barrier/kT), with that prefactor assumed, for a guest that is already at the start. It ignores the hop back, and so is no rate of diffusion. Neighbours lie within 0.45 Å of the sum of the two covalent radii. Charges and volumes are Bader's, and are null where the program warned of unstable basins at or beside the guest, and for Be, whose charges proved erratic. Moments are Hirshfeld's, and in a host that is otherwise no magnet a small one on the cell alone may be an artefact. atoms_near lists those within 3.6 Å of the guest, by their x, y and z from it in Å. band is at the one k-point, and gives each image's distance of the guest from its start in Å, and its energy in eV. Of the other bands, an unfinished one was usually stopped as too high, so its top is no saddle, and one to no well ends under 0.05 eV below its top. band's_warnings are the program's own codes. estimated_change_at_a_relaxed_volume_eV comes from the pressures and the bulk modulus, and isn't included in any value.", "lab_check": "This missed its check. It rests on three loose measurements of Cu's activation energy, with a mark of 25% on average. The last probably includes the energy of solution, and our mean top over the element is 58% under it. We found no value that we could use for amorphous Ta–N, Ta–Si–N, Ti–Si–N, W–N or a carbide. In 32 scored cases in metallic glasses the same barrier was on average 53% off, and too low in all. So these single hops' barriers and rates shouldn't be taken for those of long-range diffusion. No solution energy was checked.", "known_errors": "Sites differ, so in nitrides and carbides a case's mean solution energy has a standard error of about 0.24 eV (34% of its typical size), and its mean barrier one of 0.23 eV (18%). In other hosts those are 0.16 eV (26%) and 0.18 eV (16%). A missed path leaves a barrier too high, and a missed site leaves a solution energy too high and usually its barrier too low. A settling of the glass that no run exposed counts as binding, and leaves a solution energy too low. The later rounds of the search lowered the first round's top by over 0.1 eV in 161 of 791 voids. In 5% of hops the motion across the top is chiefly the host's, so the barrier of the guest's own step may differ. In 15 cases, a search twice as hard from another seed moved 90 solution energies by a mean of 0.24 eV (31% of their mean size): 22 down and 14 up by over 0.1 eV, and at worst by 2.0. It moved 88 barriers by a mean of 0.29 eV (22% of their mean size): 22 down and 24 up by over 0.1 eV, and at worst by 2.5. It moved those 15 cases' mean barriers by a mean of 0.16 eV (12% of their mean size). Going from the one k-point to the mesh moved 1309 barriers of voids and vacancies by a mean of 0.05 eV (5% of their mean size), and a 3×3×3 mesh then moved 16 voids' barriers by a mean of 0.02 eV (1% of their mean size). VASP's r²SCAN, on the same structures, differed from 23 barriers by a mean of 0.005 eV (0.5% of their mean size). The test of a top's order left 13 voids' barriers unchanged, 12 of them in metallic glasses. Three more, in trial cells of nitrides, gave no comparison, as the repeat found a lower start. No larger cell was tried.", "the_host": {"cells": "3 periodic cells with no surface, chosen from four or five for a low energy and no strong Bragg peak, though so small a cell can be partly ordered or demixed. Learned potentials quenched them from the melt (NEP89, under 1 GPa, at about 600 K/ps; PET-MAD-S 1.6 at about 300 K/ps), with springs to keep hot anions from pairing. The learned PET-MAD-S 1.6 annealed each briefly and kept whichever of 430 or more local disturbances, swaps of unlike atoms among them, lowered it, and r²SCAN relaxed it to about zero stress. Such a glass can still settle further, and a deposited film can be more porous, less pure or crystalline.", "atoms_in_a_cell": {"N": 56, "Ta": 56}, "in_r²SCAN_without_spin": {"density_g_cm3": 13.41, "one_cell's_rough_bulk_modulus_GPa": 250, "states_at_the_Fermi_level_per_eV_and_atom": 0.26, "mean_Bader_charges_e": {"N": -1.7, "Ta": 1.7}}}, "over_the_voids": {"top_over_the_element_eV": {"count": 6, "mean": {"r²SCAN": 1.89, "PBEsol": 1.56, "RPBE": 1.91}, "r²SCAN's_range": [1.16, 2.65], "r²SCAN's_standard_error": 0.23, "methods'_agreement_beyond_0.05_eV": {"on_each_member's_sign": {"agree": 6, "disagree": 0}, "on_each_pair's_order": {"agree": 14, "disagree": 1}}}}, "voids": [{"cell": 1, "doubts": ["Some of these results are doubtful; see the notes after them."], "top_over_the_element_eV": {"r²SCAN": 2.65, "PBEsol": 2.36, "RPBE": 2.5}, "in_r²SCAN": {"start's_distance_from_the_void_Å": 0.3, "at_the_start": {"neighbours": {"N": {"count": 1, "shortest_Å": 1.99, "mean_Å": 1.99}, "Ta": {"count": 8, "shortest_Å": 2.65, "mean_Å": 2.93}}, "charge_e": 0.7, "volume_Å³": 13.3, "moment_μB": 0.0}, "host_atoms_displaced_over_1_Å_at_the_start": {"N": 1}, "rise_in_the_cell's_pressure_on_insertion_GPa": 1.03, "estimated_change_at_a_relaxed_volume_eV": {"solution_energy": -0.02, "barrier": -0.11}, "at_the_top": {"neighbours": {"N": {"count": 2, "shortest_Å": 1.81, "mean_Å": 1.85}, "Ta": {"count": 7, "shortest_Å": 2.5, "mean_Å": 2.86}}, "charge_e": 1.77, "volume_Å³": 8.0, "moment_μB": 0.0}, "moving_most_across_the_top": "the guest", "at_the_end": {"neighbours": {"N": {"count": 2, "shortest_Å": 1.83, "mean_Å": 1.89}, "Ta": {"count": 7, "shortest_Å": 2.61, "mean_Å": 2.79}}, "charge_e": 1.68, "volume_Å³": 7.2, "moment_μB": 0.0}, "jump_Å": 2.11, "neighbours_left_behind": 3, "other_atoms_that_moved_over_1_Å": ["Ta 1.9"], "band": [[0.0, 0.0], [0.1, 0.2], [0.1, 0.77], [0.2, 1.12], [0.2, 1.24], [0.2, 1.35], [0.3, 1.33], [0.7, 1.54], [1.2, 1.9], [1.6, 2.03], [2.1, 1.97]], "other_bands'_tops_eV": ["2.12", "2.44 (unfinished)", "2.47 (unfinished)", "2.47 (unfinished)", "3.82 (unfinished)"], "moved_with_spin": false, "rise_in_the_cell's_pressure_from_start_to_top_GPa": 1.72}, "notes_on_the_results": {"doubts": ["The end lies under 0.05 eV below the top, on the band or in the single points, so the guest may fall straight back."]}}, {"cell": 1, "in_r²SCAN": {"start's_distance_from_the_void_Å": 0.4, "at_the_start": {"neighbours": {"N": {"count": 3, "shortest_Å": 1.88, "mean_Å": 1.91}, "Ta": {"count": 8, "shortest_Å": 2.61, "mean_Å": 2.94}}, "charge_e": 2.16, "volume_Å³": 5.2, "moment_μB": 0.0, "atoms_near": "N 1.82 -0.27 0.40; N -1.20 0.82 -1.26; N -0.53 0.38 1.82; Ta -2.02 -1.21 -1.13; Ta 1.20 -0.94 2.31; Ta -0.19 2.73 -0.53; Ta -1.78 -1.19 1.97; Ta 2.30 -0.86 -1.58; Ta -0.20 0.11 -3.00; Ta 2.71 1.61 0.58; N -2.12 2.46 0.54; N -0.23 -2.50 2.19; Ta 0.31 -3.30 0.40; N -1.11 -3.11 -1.16; N 1.65 -2.80 -1.33; N 1.22 3.08 1.17; Ta 0.54 1.90 2.93"}, "host_atoms_displaced_over_1_Å_at_the_start": {}, "rise_in_the_cell's_pressure_on_insertion_GPa": 0.42, "estimated_change_at_a_relaxed_volume_eV": {"solution_energy": 0.0, "barrier": -0.04}, "at_the_top": {"neighbours": {"N": {"count": 4, "shortest_Å": 1.87, "mean_Å": 2.01}, "Ta": {"count": 6, "shortest_Å": 2.61, "mean_Å": 2.81}}, "charge_e": 2.4, "volume_Å³": 3.9, "moment_μB": 0.0}, "moving_most_across_the_top": "the guest", "at_the_end": {"neighbours": {"N": {"count": 4, "shortest_Å": 1.87, "mean_Å": 1.96}, "Ta": {"count": 6, "shortest_Å": 2.54, "mean_Å": 2.75}}, "charge_e": 2.4, "volume_Å³": 3.8, "moment_μB": 0.0}, "jump_Å": 3.34, "neighbours_left_behind": 9, "other_atoms_that_moved_over_1_Å": [], "band": [[0.0, 0.0], [0.3, 0.31], [0.8, 1.17], [1.4, 1.57], [1.7, 1.68], [2.0, 1.62], [2.4, 1.88], [2.9, 1.98], [3.2, 1.83], [3.3, 1.76]], "other_bands'_tops_eV": ["1.98", "2.97 (unfinished)", "3.02 (unfinished)", "4.51 (unfinished)"], "proposed_paths_that_gave_no_band": 1, "moved_with_spin": false, "rise_in_the_cell's_pressure_from_start_to_top_GPa": 1.15}}, {"cell": 2, "top_over_the_element_eV": {"r²SCAN": 1.16, "PBEsol": 0.81, "RPBE": 1.36}, "in_r²SCAN": {"start's_distance_from_the_void_Å": 0.8, "at_the_start": {"neighbours": {"N": {"count": 5, "shortest_Å": 1.83, "mean_Å": 2.01}, "Ta": {"count": 7, "shortest_Å": 2.69, "mean_Å": 3.0}}, "charge_e": 2.49, "volume_Å³": 3.8, "moment_μB": 0.0}, "host_atoms_displaced_over_1_Å_at_the_start": {"N": 1}, "rise_in_the_cell's_pressure_on_insertion_GPa": -0.22, "estimated_change_at_a_relaxed_volume_eV": {"solution_energy": 0.0, "barrier": 0.0}, "at_the_top": {"neighbours": {"N": {"count": 4, "shortest_Å": 1.87, "mean_Å": 2.05}, "Ta": {"count": 6, "shortest_Å": 2.5, "mean_Å": 2.9}}, "charge_e": 2.25, "volume_Å³": 4.8, "moment_μB": 0.0, "atoms_near": "N 0.17 -1.69 -0.80; N 1.87 0.70 -0.07; N -0.44 1.57 -1.40; N -0.61 -1.11 1.76; Ta -1.86 1.66 0.26; Ta 2.33 -1.40 0.03; Ta -2.19 -1.73 0.32; Ta 1.09 2.57 -0.42; Ta -0.72 0.56 3.10; Ta -1.41 -1.66 -2.49; N 2.49 -0.85 -2.12; N -0.37 3.32 0.76; Ta -0.13 -3.46 0.34; N 2.83 -0.54 1.96"}, "moving_most_across_the_top": "the guest", "at_the_end": {"neighbours": {"N": {"count": 3, "shortest_Å": 1.9, "mean_Å": 1.95}, "Ta": {"count": 7, "shortest_Å": 2.54, "mean_Å": 2.93}}, "charge_e": 2.14, "volume_Å³": 5.6, "moment_μB": 0.0}, "jump_Å": 2.01, "neighbours_left_behind": 7, "other_atoms_that_moved_over_1_Å": ["N 1.1"], "band": [[0.0, 0.0], [0.6, 0.23], [1.1, 0.16], [1.7, 0.38], [2.0, 0.17], [2.0, 0.06], [2.0, -0.37]], "other_bands'_tops_eV": ["0.38", "1.66", "2.33 (unfinished)", "3.10 (unfinished)"], "moved_with_spin": false, "rise_in_the_cell's_pressure_from_start_to_top_GPa": 0.52}}, {"cell": 2, "top_over_the_element_eV": {"r²SCAN": 1.32, "PBEsol": 1.01, "RPBE": 1.44}, "in_r²SCAN": {"start's_distance_from_the_void_Å": 0.6, "at_the_start": {"neighbours": {"N": {"count": 4, "shortest_Å": 1.88, "mean_Å": 2.02}, "Ta": {"count": 8, "shortest_Å": 2.54, "mean_Å": 2.95}}, "charge_e": 2.32, "volume_Å³": 4.3, "moment_μB": 0.0}, "host_atoms_displaced_over_1_Å_at_the_start": {}, "rise_in_the_cell's_pressure_on_insertion_GPa": 0.86, "estimated_change_at_a_relaxed_volume_eV": {"solution_energy": -0.02, "barrier": 0.01}, "at_the_top": {"neighbours": {"N": {"count": 4, "shortest_Å": 1.89, "mean_Å": 1.99}, "Ta": {"count": 8, "shortest_Å": 2.75, "mean_Å": 3.03}}, "charge_e": 2.25, "volume_Å³": 4.9, "moment_μB": 0.0, "atoms_near": "N 0.48 -1.64 -0.80; N -1.09 -0.68 1.42; N -1.71 0.55 -0.77; N 1.57 0.46 1.49; Ta -0.07 2.44 -1.28; N 1.88 1.96 -0.70; Ta -2.04 1.50 1.27; Ta -0.48 -2.72 0.71; Ta -2.80 -1.17 0.14; Ta 0.42 -0.50 3.01; Ta 0.88 2.50 1.59; N -0.52 1.60 2.71; Ta 2.35 -2.19 0.06; N 2.90 -0.56 -1.37; N 0.20 1.44 -2.98; Ta 3.27 0.72 0.16; N -0.64 3.34 0.58; Ta 2.14 1.12 -2.60; Ta 1.60 -1.66 -2.71"}, "moving_most_across_the_top": "Ta, 2.8 Å from the guest", "at_the_end": {"neighbours": {"N": {"count": 4, "shortest_Å": 1.82, "mean_Å": 1.9}, "Ta": {"count": 7, "shortest_Å": 2.86, "mean_Å": 3.09}}, "charge_e": 2.49, "volume_Å³": 3.8, "moment_μB": 0.0}, "jump_Å": 2.21, "neighbours_left_behind": 8, "other_atoms_that_moved_over_1_Å": ["Ta 1.2"], "band": [[0.0, 0.0], [0.3, 0.4], [0.4, 0.1], [0.6, -0.25], [1.1, -0.51], [1.7, -1.18], [2.2, -1.7]], "other_bands'_tops_eV": ["0.40", "2.38 (unfinished)", "1.57 (unfinished)"], "moved_with_spin": false, "rise_in_the_cell's_pressure_from_start_to_top_GPa": -0.29}}, {"cell": 3, "top_over_the_element_eV": {"r²SCAN": 2.25, "RPBE": 2.25}, "in_r²SCAN": {"start's_distance_from_the_void_Å": 0.5, "at_the_start": {"neighbours": {"N": {"count": 4, "shortest_Å": 1.88, "mean_Å": 1.92}, "Ta": {"count": 8, "shortest_Å": 2.82, "mean_Å": 3.09}}, "charge_e": 2.49, "volume_Å³": 3.7, "moment_μB": 0.0}, "host_atoms_displaced_over_1_Å_at_the_start": {}, "rise_in_the_cell's_pressure_on_insertion_GPa": 0.05, "estimated_change_at_a_relaxed_volume_eV": {"solution_energy": 0.0, "barrier": -0.03}, "at_the_top": {"neighbours": {"N": {"count": 4, "shortest_Å": 1.83, "mean_Å": 1.93}, "Ta": {"count": 7, "shortest_Å": 2.56, "mean_Å": 2.86}}, "charge_e": 2.46, "volume_Å³": 3.8, "moment_μB": 0.0, "atoms_near": "N 1.80 0.33 0.01; N -0.21 -0.36 -1.87; N -1.65 -0.97 0.26; N -1.00 1.46 0.99; Ta -2.25 0.67 -1.01; N 0.53 -0.32 2.56; Ta 1.15 1.65 1.70; Ta -1.61 -0.12 2.21; Ta 1.86 -1.12 -1.74; Ta -1.28 -2.17 -1.40; N 1.98 -2.41 -0.05; Ta 0.03 1.76 -2.63; Ta -0.85 3.14 -0.17; Ta 2.78 1.74 -1.11"}, "moving_most_across_the_top": "the guest", "at_the_end": {"neighbours": {"N": {"count": 4, "shortest_Å": 1.84, "mean_Å": 1.96}, "Ta": {"count": 8, "shortest_Å": 2.57, "mean_Å": 2.84}}, "charge_e": null, "moment_μB": 0.0}, "jump_Å": 2.73, "neighbours_left_behind": 7, "other_atoms_that_moved_over_1_Å": [], "band": [[0.0, 0.0], [0.6, -0.04], [0.6, 0.25], [1.1, 0.61], [1.5, 1.33], [2.2, 2.14], [2.7, 1.71]], "band's_warnings": ["neb_end_point"], "other_bands'_tops_eV": ["2.14 (to no well)", "2.14 (to no well)", "2.72 (unfinished)", "3.48 (unfinished)"], "moved_with_spin": false, "rise_in_the_cell's_pressure_from_start_to_top_GPa": 1.31}}, {"cell": 3, "host_settled_in_another_run_by_eV": {"r²SCAN": 0.38}, "in_r²SCAN": {"start's_distance_from_the_void_Å": 0.2, "at_the_start": {"neighbours": {"N": {"count": 4, "shortest_Å": 1.85, "mean_Å": 1.93}, "Ta": {"count": 9, "shortest_Å": 2.55, "mean_Å": 2.99}}, "charge_e": 2.44, "volume_Å³": 3.7, "moment_μB": 0.0}, "host_atoms_displaced_over_1_Å_at_the_start": {}, "rise_in_the_cell's_pressure_on_insertion_GPa": 1.82, "estimated_change_at_a_relaxed_volume_eV": {"solution_energy": -0.08, "barrier": 0.0}, "at_the_top": {"neighbours": {"N": {"count": 6, "shortest_Å": 1.84, "mean_Å": 2.03}, "Ta": {"count": 7, "shortest_Å": 2.55, "mean_Å": 2.94}}, "charge_e": 2.51, "volume_Å³": 3.2, "moment_μB": 0.0, "atoms_near": "N 1.74 0.56 0.23; N -0.95 0.71 1.51; N 0.27 -1.34 -1.44; N -0.51 1.60 -1.23; N 0.22 -1.78 1.15; N -2.10 -0.36 -0.67; Ta -1.80 -1.26 1.29; Ta 0.82 0.42 -2.40; Ta -2.45 1.56 0.18; Ta 2.20 -1.27 1.44; Ta 0.38 2.36 1.78; Ta -1.68 -2.02 -1.93; Ta 0.29 -3.33 -0.26; Ta -2.13 0.93 -2.49; N 1.96 0.11 2.98"}, "moving_most_across_the_top": "Ta, 2.6 Å from the guest", "at_the_end": {"neighbours": {"N": {"count": 5, "shortest_Å": 1.84, "mean_Å": 1.99}, "Ta": {"count": 8, "shortest_Å": 2.72, "mean_Å": 3.04}}, "charge_e": 2.51, "volume_Å³": 3.4, "moment_μB": 0.0}, "jump_Å": 3.44, "neighbours_left_behind": 9, "other_atoms_that_moved_over_1_Å": ["Ta 1.7"], "band": [[0.0, 0.0], [0.1, 0.04], [0.3, 0.07], [0.3, 0.06], [0.7, 0.44], [1.9, 0.13], [2.5, 0.72], [3.0, 0.65], [3.1, 0.8], [3.3, -0.03], [3.4, -0.36]], "band's_warnings": ["neb_end_point"], "other_bands'_tops_eV": ["0.93", "1.30", "1.30 (unfinished)", "1.35 (unfinished)", "1.54 (unfinished)"], "moved_with_spin": false, "rise_in_the_cell's_pressure_from_start_to_top_GPa": -0.01}}], "run_times": ["a search for paths on the learned potential PET-MAD-S 1.6 (113 atoms): 3,168 s on 16 vCPUs (AMD EPYC).", "r²SCAN relaxations and elastic bands in our DFT code, for a guest in a void, 14 runs (113 atoms): 42 to 119 s each on one H200.", "searches for saddles and their ends with a learned potential, and not DFT, 6 runs (113 atoms): 49 to 110 s each on one shared H100.", "searches for lower electronic states, and single points in r²SCAN, PBEsol and RPBE, in our DFT code, 8 runs (112 to 113 atoms): 43 to 128 s each on one H200.", "a search for paths on the learned potential PET-MAD-S 1.6, 2 runs (113 atoms): 3,469 to 4,491 s each on 4 vCPUs (AMD EPYC).", "r²SCAN relaxation of an element's crystal in our DFT code (1 atoms): 6 s on 8 vCPUs (AMD EPYC).", "PBEsol relaxation of an element's crystal in our DFT code (1 atoms): 5 s on 8 vCPUs (AMD EPYC).", "RPBE relaxation of an element's crystal in our DFT code (1 atoms): 6 s on 8 vCPUs (AMD EPYC).", "searches for lower electronic states, and single points in r²SCAN, PBEsol and RPBE, in our DFT code, 2 runs (112 atoms): 44 s each on one H100."]}